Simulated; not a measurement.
{"formula": "Fe3RhAs8", "space_group": "P2/m", "property": "orbital make-up of the electronic states", "method": {"name": "r²SCAN, with Löwdin's projections of the states", "program": "our DFT code", "known_error": "In our tests on 61 crystals, our DFT code and VASP agreed within 0.05 eV on a centre and 1 point on a share nine times in ten, but another choice of orbitals often changes a share by 10 to 60% of itself, and typically moves a centre by 0.1 eV, or by 0.3 for an early metal's d and 0.7 for a metal's p."}, "notes": ["Our DFT code projects the states on free atoms' orbitals, made orthogonal by Löwdin's method, and our own script averages over energy, so counts and shares are approximate.", "A shell's centre is the mean energy of the middle 80% of its filled states, over all its element's atoms, and its marks are the means around their 10% and 90% points. Its count includes its share of the bonds, so a formally empty shell has one too.", "Energies are from the Fermi level, and states are counted down to −12 eV, or −17 for As 4s and As 4p. A shell may have gaps between its marks, so its centre is a mean and needn't be a level. Weight in a distant band can pull a mark far out, and the centre too.", "Densities of states are of both spins, and are converged to about 5%, except beside narrow peaks and in dips. Those at the Fermi level are averaged over about 0.1 eV, so beside a steep edge they take in its tail.", "The rest of the states lies in shells that aren't named, such as most elements' outer s, or in no orbital, as between the atoms. Most metals' empty p shells aren't projected on, so their neighbours' counts and shares take in part of that weight.", "The remaining notes are on the crystal's structure and ground state.", "r²SCAN puts the magnetic metals Cr, Fe and Co too low in energy beside many of their compounds, so one that has been made can seem unstable, most of all where that element is among its competing phases.", "r²SCAN can give a metal moments that are too large, or that the real one lacks, and can choose the wrong order."], "structure": {"cell": {"a": 5.282, "b": 2.977, "c": 12.051, "beta": 90.05}, "sites": [["Fe", "1a", 0, 0, 0], ["Fe", "2n", 0.4985, 0.5, 0.7523], ["Rh", "1c", 0, 0, 0.5], ["As", "2m", 0.179, 0, 0.6895], ["As", "2m", 0.1822, 0, 0.1789], ["As", "2n", 0.32, 0.5, 0.933], ["As", "2n", 0.3355, 0.5, 0.4277]], "relaxed_in": "r²SCAN", "starting_structure": "a calculated one, made by putting other elements into a structure from the Materials Project or the Crystallography Open Database and relaxing it with the learned potential PET-OMat"}, "values": {"filled_shells": {"Fe 3d": {"electrons_per_atom": 7.0, "centre_eV": -2.04, "lower_mark_eV": -4.2, "upper_mark_eV": -0.8}, "Rh 4d": {"electrons_per_atom": 8.2, "centre_eV": -3.45, "lower_mark_eV": -5.7, "upper_mark_eV": -1.7}, "As 4s": {"electrons_per_atom": 1.7, "centre_eV": -11.37, "lower_mark_eV": -13.8, "upper_mark_eV": -6.4}, "As 4p": {"electrons_per_atom": 3.4, "centre_eV": -3.92, "lower_mark_eV": -8.1, "upper_mark_eV": -1.4}}, "states_at_the_fermi_level_per_eV_per_atom": 0.21, "mean_states_per_eV_per_atom_in_ranges_from_the_fermi_level": {"−1.5 to 0 eV": 0.6, "−0.3 to 0 eV": 0.17, "0 to 0.3 eV": 0.27, "0 to 1.5 eV": 0.4}, "shares_at_the_fermi_level_percent": {"As 4p": 38, "Fe 3d": 36, "Rh 4d": 20, "As 4s": 4, "the rest": 2}, "states_at_the_fermi_level_per_eV_per_atom_of_its_element": {"Fe 3d": 0.31, "Rh 4d": 0.5, "As 4s": 0.013, "As 4p": 0.12}}, "ground_state": {"method": "r²SCAN", "program": "our DFT code", "energy_above_hull_meV_per_atom": 18, "magnetic_order": "ferrimagnetic"}, "notes_on_the_results": {"notes": ["Within 1.5 eV of the Fermi level the density of states, per eV and atom and averaged over about 0.1 eV, is highest (1.02) at the lower end of that range. Within 1.5 eV of the Fermi level it is lowest (0.17) at −0.30 eV."]}, "run_times": {"this_property": ["Our DFT code, r²SCAN single point with density of states (24 atoms, 126 k-points, 858-point k-mesh for the density of states, spin-polarised): 9.0 min on 16 vCPUs (AMD EPYC)."]}}